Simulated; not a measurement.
{"formula": "Sc2BiSb", "space_group": "P6_3/mmc", "property": "surface energy and work function", "of": {"face": "(0 0 0 1)", "termination": "half a plane of Bi, with Sc at 1.80 Å beneath it as cut"}, "method": {"name": "r²SCAN+rVV10 on a slab", "program": "our DFT code", "known_error": "In our r²SCAN tests, work functions were 0.2 eV too low on average and up to 0.7 (37 faces of 16 crystals), and five elements' mean surface energies within 21% of measurement; compounds' are untested."}, "notes": ["The surface stress is rough: in our test on one face of a metal, it went from 0.8 to 1.9 N/m with the mesh and the thickness.", "The cut leaves half of one plane on each side, and a face that ends in a whole plane can have very different values.", "The cut breaks 19.7 Sc–Bi (3.01 Å) and 6.6 Sc–Sc (3.59 Å) bonds per nm², for the two new faces together.", "The slab is bare and stoichiometric. A learned potential (PET-OMat) chose its cut and starting positions, from which r²SCAN+rVV10 relaxed it. A reconstruction may have been missed, and no other thickness was tried.", "The values leave out spin–orbit coupling."], "structure": {"cell": {"a": 4.19, "c": 13.775}, "sites": [["Sc", "4f", "1/3", "2/3", 0.6197], ["Bi", "2c", "1/3", "2/3", 0.25], ["Sb", "2a", 0, 0, 0]], "relaxed_in": "r²SCAN+rVV10", "starting_structure": "a guess, made by putting other elements into another crystal's structure, and relaxing or resizing it with learned potentials", "slab": {"atoms": 16, "thickness_A": 13.8, "surface_cell": {"a": 4.19, "b": 7.26, "gamma": 90.0}}}, "values": {"surface_energy_J_per_m2": 1.48, "work_function_eV": 4.9, "tensile_surface_stress_averaged_over_directions_N_per_m": 0.4, "outer_atoms_move_out_from_slab_middle_A": {"Bi": 0.07}}, "ground_state": {"method": "r²SCAN+rVV10", "program": "our DFT code", "energy_above_hull_meV_per_atom": 0, "magnetic_order": "none"}, "repeats": [{"of": "a slab", "report": ["VASP repeated this slab, with its atoms where our DFT code left them. Its figures, with our DFT code's in brackets, are: surface energy 1.48 J/m² (1.48 J/m²); surface stress 0.4 N/m (0.4 N/m); work function 4.90 eV (4.90 eV).", "Its runs were for 2 slabs together."]}], "notes_on_the_results": {"notes": ["The remaining notes are on the crystal's structure and ground state.", "An estimate puts this formula's other structure higher. It rests on a stored DFT result in our DFT code's r²SCAN, shifted by a fit to the scale of our DFT code's r²SCAN+rVV10. Only the shift depends on a structure that a learned potential relaxed."]}, "run_times": {"this_property": ["The learned potential PET-OMat, first guess at the structure, which DFT may not use (8 atoms): 6 s on 4 vCPUs (AMD EPYC).", "The learned potential PET-OMat, screening and relaxations of candidate slabs, 3 runs (at most 112 atoms): from 27 s (1 face) to 3.0 min (14 faces) on 16 vCPUs, summing to 4.2 min.", "Our DFT code, r²SCAN+rVV10 relaxation in a fixed cell, 4 runs (cell with vacuum): from 34 s (24 atoms, 27 k-points, 4 steps) to 2.6 min (48 atoms, 15 k-points, 5 steps) on 16 vCPUs (Intel Xeon), summing to 5.5 min.", "Our DFT code, r²SCAN+rVV10 single point, 7 runs: from 35 s (16 atoms, 104 k-points, cell with vacuum) to 2.6 min (48 atoms, 28 k-points, cell with vacuum) on 16 vCPUs (Intel Xeon), summing to 8.5 min.", "Our DFT code, r²SCAN+rVV10 single point (8 atoms, 936 k-points): 2.4 min on 4 vCPUs (Intel Xeon).", "Together these used 5.0 vCPU-hours.", "These runs were for 4 cuts of its faces together."]}}